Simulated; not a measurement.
{"formula": "C11H17NO2", "space_group": "P2_1", "property": "orbital make-up of the electronic states", "method": {"name": "r²SCAN+rVV10, with Löwdin's projections of the states", "program": "our DFT code", "known_error": "In our tests on 61 crystals, our DFT code and VASP agreed within 0.05 eV on a centre and 1 point on a share nine times in ten, but another choice of orbitals often changes a share by 10 to 60% of itself, and typically moves a centre by 0.1 eV, or by 0.3 for an early metal's d and 0.7 for a metal's p."}, "notes": ["Our DFT code projects the states on free atoms' orbitals, made orthogonal by Löwdin's method, and our own script averages over energy, so counts and shares are approximate.", "A shell's centre is the mean energy of the middle 80% of its filled states, over all its element's atoms, and its marks are the means around their 10% and 90% points. Its count includes its share of the bonds, so a formally empty shell has one too.", "What a shell has below the lowest energy that is counted, as in the 2s bands of N, O and F, is left out, so its count can be short.", "Energies are from the valence-band top, and states are counted down to −12 eV. A shell may have gaps between its marks, so its centre is a mean and needn't be a level. Weight in a distant band can pull a mark far out, and the centre too.", "The shares of the highest filled and the lowest empty state are means over any states that are degenerate with them. Those within 0.3 eV can differ, since a flatter band nearby can outweigh that state.", "The rest of the states lies in shells that aren't named, such as most elements' outer s, or in no orbital, as between the atoms.", "The remaining notes are on the crystal's structure and ground state.", "In a crystal of molecules, the gap in r²SCAN+rVV10 was typically 35 to 45% narrower than by G₀W₀ in our tests."], "values": {"filled_shells": {"C 2p": {"electrons_per_atom": 2.9, "centre_eV": -4.38, "lower_mark_eV": -8.7, "upper_mark_eV": -0.7}, "H 1s": {"electrons_per_atom": 0.7, "centre_eV": -5.24, "lower_mark_eV": -9.7, "upper_mark_eV": -2.1}, "O 2p": {"electrons_per_atom": 4.8, "centre_eV": -3.65, "lower_mark_eV": -8.3, "upper_mark_eV": -0.8}, "N 2p": {"electrons_per_atom": 4.1, "centre_eV": -4.44, "lower_mark_eV": -8.0, "upper_mark_eV": -0.7}}, "shares_within_0.3_eV_of_the_valence_band_top_percent": {"C 2p": 79, "O 2p": 9, "N 2p": 8, "H 1s": 2, "the rest": 2}, "shares_within_0.3_eV_of_the_conduction_band_bottom_percent": {"C 2p": 88, "H 1s": 2, "the rest": 9}, "shares_of_the_highest_filled_state_percent": {"C 2p": 71, "N 2p": 12, "O 2p": 12, "H 1s": 3, "the rest": 2}, "shares_of_the_lowest_empty_state_percent": {"C 2p": 87, "H 1s": 2, "the rest": 10}}, "structure": {"cell": {"a": 7.904, "b": 5.297, "c": 12.009, "beta": 94.8}, "sites": [["C", "2a", -0.0035, 0, 0.3888], ["C", "2a", 0.1088, 0.868, 0.3097], ["C", "2a", 0.1376, 0.6731, 0.957], ["C", "2a", 0.1867, 0.4171, 0.6313], ["C", "2a", 0.173, 0.8694, 0.8854], ["C", "2a", 0.2108, 0.6694, 0.0663], ["C", "2a", 0.2824, 0.0615, 0.9246], ["C", "2a", 0.2816, 0.9988, 0.306], ["C", "2a", 0.3192, 0.8627, 0.1066], ["C", "2a", 0.3546, 0.0582, 0.0342], ["C", "2a", 0.3941, 0.8664, 0.2257], ["H", "2a", 0.0042, 0.2045, 0.3769], ["H", "2a", 0.0434, 0.9595, 0.4754], ["H", "2a", 0.0458, 0.8737, 0.225], ["H", "2a", 0.0512, 0.5226, 0.9292], ["H", "2a", 0.1131, 0.8763, 0.8007], ["H", "2a", 0.1782, 0.586, 0.4113], ["H", "2a", 0.1948, 0.2099, 0.6321], ["H", "2a", 0.182, 0.5159, 0.1214], ["H", "2a", 0.2376, 0.4854, 0.7134], ["H", "2a", 0.2568, 0.1917, 0.276], ["H", "2a", 0.311, 0.2161, 0.8702], ["H", "2a", 0.3344, 0.1742, 0.4577], ["H", "2a", 0.3485, 0.8678, 0.4656], ["H", "2a", 0.4095, 0.516, 0.5699], ["H", "2a", 0.4207, 0.6741, 0.2559], ["H", "2a", 0.4404, 0.2088, 0.0634], ["H", "2a", 0.4859, 0.4694, 0.77], ["O", "2a", 0.1268, 0.6059, 0.3349], ["O", "2a", 0.2832, 0.5182, 0.5463], ["N", "2a", 0.3754, 0.019, 0.4176]], "relaxed_in": "r²SCAN+rVV10", "starting_structure": "a measured one from the Crystallography Open Database"}, "ground_state": {"method": "r²SCAN+rVV10", "program": "our DFT code", "energy_above_hull_meV_per_atom": 129, "magnetic_order": "none"}, "run_times": {"this_property": ["Our DFT code, r²SCAN+rVV10 single point with density of states (62 atoms, 60 k-points, 385-point k-mesh for the density of states): 82 s on 16 vCPUs (AMD EPYC)."]}}